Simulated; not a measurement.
{"formula": "Mo2Mn21C6", "space_group": "Fm-3m", "property": "orbital make-up of the electronic states", "method": {"name": "r²SCAN, with Löwdin's projections of the states", "program": "our DFT code", "known_error": "In our tests on 61 crystals, our DFT code and VASP agreed within 0.05 eV on a centre and 1 point on a share nine times in ten, but another choice of orbitals often changes a share by 10 to 60% of itself, and typically moves a centre by 0.1 eV, or by 0.3 for an early metal's d and 0.7 for a metal's p."}, "notes": ["Our DFT code projects the states on free atoms' orbitals, made orthogonal by Löwdin's method, and our own script averages over energy, so counts and shares are approximate.", "A shell's centre is the mean energy of the middle 80% of its filled states, over all its element's atoms, and its marks are the means around their 10% and 90% points. Its count includes its share of the bonds, so a formally empty shell has one too.", "Energies are from the Fermi level, and states are counted down to −12 eV, or −17 for Mo 4d and C 2p. A shell may have gaps between its marks, so its centre is a mean and needn't be a level. Weight in a distant band can pull a mark far out, and the centre too.", "Densities of states are of both spins, and are converged to about 5%, except beside narrow peaks and in dips. Those at the Fermi level are averaged over about 0.1 eV, so beside a steep edge they take in its tail.", "The rest of the states lies in shells that aren't named, such as most elements' outer s, or in no orbital, as between the atoms. Most metals' empty p shells aren't projected on, so their neighbours' counts and shares take in part of that weight.", "The remaining notes are on the crystal's structure and ground state.", "A non-collinear magnetic order, of which none was calculated, may be lower.", "r²SCAN can give a metal moments that are too large, or that the real one lacks, and can choose the wrong order.", "r²SCAN's large moments on Mn made several metals' volumes over 5% too large in our tests."], "caution": "The crystal's structure or ground state is in some doubt; see the notes after the results.", "values": {"filled_shells": {"Mo 4d": {"electrons_per_atom": 5.4, "centre_eV": -2.76, "lower_mark_eV": -4.7, "upper_mark_eV": -0.9}, "Mn 3d": {"electrons_per_atom": 5.7, "centre_eV": -2.7, "lower_mark_eV": -5.0, "upper_mark_eV": -0.7}, "C 2p": {"electrons_per_atom": 3.5, "centre_eV": -5.28, "lower_mark_eV": -7.0, "upper_mark_eV": -2.6}}, "states_at_the_fermi_level_per_eV_per_atom": 0.42, "mean_states_per_eV_per_atom_in_ranges_from_the_fermi_level": {"−1.5 to 0 eV": 0.83, "−0.3 to 0 eV": 0.6, "0 to 0.3 eV": 0.57, "0 to 1.5 eV": 0.87}, "shares_at_the_fermi_level_percent": {"Mn 3d": 82, "Mo 4d": 6, "C 2p": 4, "the rest": 8}, "states_at_the_fermi_level_per_eV_per_atom_of_its_element": {"Mo 4d": 0.37, "Mn 3d": 0.48, "C 2p": 0.08}}, "structure": {"cell": {"a": 10.692}, "sites": [["Mo", "8c", 0.25, 0.25, 0.25], ["Mn", "4a", 0, 0, 0], ["Mn", "32f", 0.384, 0.384, 0.384], ["Mn", "48h", 0, 0.1704, 0.1704], ["C", "24e", 0.2804, 0, 0]], "relaxed_in": "r²SCAN", "starting_structure": "a calculated one from the Alexandria database"}, "ground_state": {"method": "r²SCAN", "program": "our DFT code", "energy_above_hull_meV_per_atom": 100, "magnetic_order": "ferrimagnetic", "kind_of_order_is_decided_in_this_method": false}, "notes_on_the_results": {"notes": ["Within 1.5 eV of the Fermi level the density of states, per eV and atom and averaged over about 0.1 eV, is highest (1.16) at −1.40 eV. Within 1.5 eV of the Fermi level it is lowest (0.42) at the Fermi level.", "The remaining notes are on the crystal's structure and ground state.", "The magnetic order is undecided, since the lowest states are too close to rank with confidence.", "In its magnetic order, a distortion strains the crystal by up to 0.7% and shifts atoms by up to 0.08 Å, which is averaged out in the structure that is given."]}, "run_times": {"this_property": ["Our DFT code, r²SCAN single point with density of states (29 atoms, 252 k-points, 1,452-point k-mesh for the density of states, spin-polarised): 45 min on 16 vCPUs (Intel Xeon)."]}}